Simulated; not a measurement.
{"formula": "Sr5O(PO4)3", "space_group": "P6_3/m", "property": "lattice thermal conductivity", "of": {"temperature_K": 600}, "method": {"name": "the phonons' Boltzmann equation with three-phonon, four-phonon and isotope scattering but none by spins, and wave-like tunnelling between branches, on forces from r²SCAN", "program": "The DFT code, phono3py 4.13 and FourPhonon 1.3, with our own scripts for the force constants", "known_error": "In our tests near 300 K, some in PBEsol, crystals that were too anharmonic for this method or had imaginary modes came out at 0.3 to 4 times the measured value."}, "notes": ["The crystal is taken as perfectly ordered, and any mixing of its elements on one kind of site, as in a solid solution, would usually lower the conductivity, and greatly if their masses differ widely.", "The forces are those of the antiferromagnetic state that was calculated, at 0 K. Heat that the spins carry is left out, and so is their scattering of phonons. That scattering would lower the lattice's part, above all where the spins are disordered. In our test at 300 K, MnF₂, MnO and MnTe, and NiO and Fe₂O₃ with a U, came out at 0.7 to 1.4 times their measured conductivities, but Cr₂O₃ at 3.4 times.", "An element's sites are numbered in the order in which the structure lists them.", "Wavevectors q are in the reciprocal axes of the conventional cell.", "The remaining notes are on the crystal's structure and ground state.", "Where the moments lie on non-metals, the gap in r²SCAN can be far narrower than a hybrid functional's.", "r²SCAN can choose the wrong magnetic order, or give one to a crystal that really has none."], "caution": "Some of these results are doubtful; see the notes after them.", "values": {"conductivity_W_per_m_K": null}, "structure": {"cell": {"a": 9.789, "c": 7.291}, "sites": [["Sr", "4f", "1/3", "2/3", 0.0002], ["Sr", "6h", 0.0143, 0.2606, 0.25], ["P", "6h", 0.401, 0.3669, 0.25], ["O", "2a", 0, 0, 0.25], ["O", "6h", 0.1463, 0.6658, 0.25], ["O", "6h", 0.5388, 0.1221, 0.25], ["O", "12i", 0.0862, 0.3468, 0.5784]], "relaxed_in": "r²SCAN", "starting_structure": "a calculated one from the Alexandria database"}, "ground_state": {"method": "r²SCAN", "program": "dft", "energy_above_hull_meV_per_atom": 23, "magnetic_order": "antiferromagnetic"}, "notes_on_the_results": {"notes": ["The conductivity isn't settled, since at 600 K the calculated widths of its phonons are on average 16.3% of their frequencies, counting none as over 100%, and we trust this perturbation theory only up to 8%. Without four-phonon scattering, whose calculated rates are unsure once they are so high, the mean width would be 8.3%. The fitted force constants give no imaginary phonon.", "The solution itself came to 0.78 W/(m K), as a mean over directions. That and the figures below may be far off, and count as no values. In our tests, crystals that were too anharmonic mostly came out at 0.4 to 0.9 times their measured conductivities, but CuI at 4 times. The force constants were fitted to the forces in 34 randomly displaced supercells, with Born charges found by perturbation theory with PBEsol, on the crystal as relaxed in that.", "By direction, the solution came to 0.77 W/(m K) in the plane of a and b, and 0.81 along c.", "The heat capacity is 2.56 MJ/(m³ K). In displacements as large as classical thermal motion's, the cubic forces are 20% of the harmonic ones. The strongest bonds set that figure, which says little of a loosely held atom. Over all the modes, most of which carry little heat, the phonons' widths are on average 16.3% of their frequencies, and would be 8.3% without four-phonon scattering. Four-phonon collisions make 41% of the scattering of those that carry the heat.", "Half of the heat is carried by phonons below 55 cm⁻¹, and nine tenths below 212, in a spectrum that reaches 1094 and whose widest gap runs from 595 to 939. Half is carried by free paths of over 3.0 nm, in modes that hold 0.34% of the heat capacity. Half is carried by phonons that are faster than 2.9 km/s, and half by those that live longer than 1.2 ps. These medians follow whichever modes still carry the heat, so more scattering can raise them.", "By frequency, in steps of 100 cm⁻¹ from zero, the shares of the heat are 74, 15, 4, 1, 1 and 3%, with 3% above 600. By branch, counted from the lowest at each wavevector, the first 6 carry 16, 16, 1, 27, 2 and 4%, and the other 120 together 33%.", "These are the 8 modes with the largest shares of the heat on this mesh of 125 wavevectors, each with its number of equivalent wavevectors, its frequency, speed and lifetime, and their joint share: branch 4 at q = (1/5, 0, 0), ×6, 44 cm⁻¹, 5.4 km/s, 2.5 ps, 17.7%; branch 4 at q = (0, 0, 1/5), ×2, 56 cm⁻¹, 5.6 km/s, 2.0 ps, 6.9%; branch 1 at q = (1/5, 0, 0), ×6, 24 cm⁻¹, 3.0 km/s, 2.9 ps, 6.2%; branch 2 at q = (1/5, 0, 1/5), ×12, 39 cm⁻¹, 3.0 km/s, 1.2 ps, 5.6%; branch 1 at q = (1/5, 0, 1/5), ×12, 35 cm⁻¹, 2.7 km/s, 1.5 ps, 5.4%; branch 1 at q = (0, 0, 1/5), ×2, 27 cm⁻¹, 2.9 km/s, 4.1 ps, 4.0%; branch 2 at q = (0, 0, 1/5), ×2, 27 cm⁻¹, 2.9 km/s, 4.1 ps, 4.0%; branch 6 at q = (1/5, 0, 1/5), ×12, 68 cm⁻¹, 3.7 km/s, 0.57 ps, 3.8%. The modes nearest Γ also stand for the longer waves that the mesh misses, so their shares, and those of the lowest frequencies, depend on the mesh. The four-phonon rates are sampled at random, so the lifetime and share of a mode that is scattered mostly that way can be far off.", "It would be 31% higher without four-phonon scattering, the same with one isotope of each element, and the same by relaxation times. Tunnelling between modes gives 72% of it, or 0.57 W/(m K), which is left out of the shares of the heat above. Our own correction for the longest sound waves, which phono3py's mesh samples poorly, gives 6% of the conductivity. In grains of 100 nm, whose walls scatter every phonon, it is 0.77 W/(m K), or 99% as much. That includes 0.57 W/(m K) of tunnelling, which was calculated again with the walls' scattering added to the modes' widths. Of the heat in those grains, tunnelling aside, half is carried below 55 cm⁻¹ and nine tenths below 221, and the lowest three branches carry 33%. With tunnelling, the conductivity within such a grain is 0.76 W/(m K) along a, 0.76 along b and 0.79 along c. Tunnelling isn't calculated again for the mean values without four-phonon scattering and with one isotope of each element, but is held at 0.57 W/(m K).", "By the fitted force constants, the lowest optical mode at Γ is 36 cm⁻¹, with 79% of its kinetic energy on O (33% on O1 and 29% on O4) and 21% on Sr (19% on Sr1); and the lowest mode of the waves that double the cell, at M, is 42 cm⁻¹, with 68% of its kinetic energy on O (31% on O1 and 29% on O4) and 29% on Sr (15% on Sr1 and 14% on Sr2). Under 40 cm⁻¹ the fit can be off by tens of cm⁻¹, and can hide a weak instability. A mode can be low because its atoms are heavy, so these shares needn't show which atom is held most loosely.", "At 600 K its phonons are strongly damped. Heat then also shifts their frequencies, which is left out, and can change the value by a third or more.", "A separate calculation of its harmonic spectrum, by frozen waves, found no imaginary mode at its own wavevectors."]}, "run_times": {"this_property": ["Drawing of randomly displaced supercells: 3 s on 4 vCPUs (Intel Xeon).", "r²SCAN single point, 38 runs (spin-polarised): from 54 s (126 atoms, 4 k-points) to 15 min (210 atoms, 12 k-points) on 16 vCPUs, summing to 94 min.", "PBEsol single point, 2 runs (42 atoms, spin-polarised): 18 s (36 k-points) and 29 s (80 k-points) on 16 vCPUs (AMD EPYC).", "PBEsol relaxation (42 atoms, 36 k-points, spin-polarised, 6 steps): 33 s on 16 vCPUs (AMD EPYC).", "PBEsol single point with band energies, 2 runs (42 atoms, 80 k-points, spin-polarised): 24 s (bands at 3 k-points) and 59 s (bands at 41 k-points) on 16 vCPUs (AMD EPYC).", "PBEsol DFPT permittivity and Born charges with their ground state (42 atoms, 80 k-points, further k-points of its own for the field's response, spin-polarised): 2.2 min on 16 vCPUs (AMD EPYC).", "phono3py and FourPhonon, phonon Boltzmann transport with three-phonon scattering and randomly sampled four-phonon processes, after a fit of force constants to given forces (42 atoms, 125 three-phonon q-points): 6.4 min on 16 vCPUs (AMD EPYC).", "Together these used 28 vCPU-hours."]}}